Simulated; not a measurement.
{"material": "amorphous Ga₀.₆Zr₀.₄O₁.₇ on 4H-SiC", "family": "amorphous insulators on GaN and silicon carbide", "design": {"channel": "4H-SiC", "host": "Ga", "guest": "Zr", "share": 0.4, "nitrogen": 0}, "what": "one periodic stack of amorphous Ga₀.₆Zr₀.₄O₁.₇ and 4H-SiC(0001), with two interfaces", "formula": "Ga24Zr16C120H24O80Si120", "method": "Quenched from the melt with the learned potential PET-MAD, and partly relaxed in r²SCAN with the channel's inner planes held. The barriers use this stack's line-up, HSE06 edges for the channel, and dielectric-dependent PBE0 edges for the vibrating glass. The channel is two mirrored halves, whose backs are capped with hydrogen and face each other across a gap.", "check_against_measurements": {"summary": "Barriers for holes were compared with 18 photoemission values from three groups, mostly of simple oxides on GaN. A change of insulator within one group's values was 0.63 eV off, against 1.03 eV for predicting no change, but among the metal oxides alone it was hardly better than predicting no change. Barriers for electrons failed the same check (1.6 eV off, no better than no change), and oxynitrides, the interface's own dipole and the other properties are unchecked.", "properties": {"barrier for holes": {"bar": "missed, with an error in a change of 0.63 eV, where 0.5 was allowed and predicting no change gives 1.03", "least_change_taken_as_resolved": "0.65 eV"}}, "failed": {"barrier for electrons": "an error in a change of 1.63 eV, against a bar of 0.50 and 1.60 for predicting no change"}}, "known_limit": "Against 12 measured cases on GaN and SiC, ten of this method's conduction edges were within about 0.8 eV, as often high as low. MgO's was about 3 eV too low, and that of an oxide of Al and Ti 1.5 eV too high. So a change in the barrier for electrons between insulators was no better than predicting none.", "caveats": ["By our own rule, a cell is partly crystallised if its cations' strongest Bragg peak is over half a perfect crystal's. Glassy ones have 0.15 to 0.4 of it, and some lie between.", "The hybrid's gaps of these glasses can miss those of real films by about 2 eV either way. Silica's is 9.9 eV against a measured 8.9 (Afanas'ev and Stesmans, 2000), and MgO's barriers on GaN are 2.3 eV for holes and 0.1 for electrons, against a measured 1.2 and 2.8 (Supardan and colleagues, 2019)."], "quench_ps": 14.4, "partly_crystallised": false, "strongest_bragg_peak_of_the_cations": 0.305, "barriers_ev": {"electrons": 0.235, "holes": 1.917}, "r2scan_gap_at_one_k_point_ev": 2.937, "largest_force_left_ev_angstrom": 0.074, "structure_from_learned_potential": {"lattice_angstrom": [[9.228, 5.328, 0.0], [-9.228, 5.328, 0.0], [0.0, 0.0, 45.74]], "sites_fractional": [["Si", 0.0028, 0.5016, 0.5999], ["Si", 0.1647, 0.8342, 0.6008], ["Si", 0.0025, 0.0036, 0.5996], ["Si", 0.1681, 0.3376, 0.5989], ["Si", 0.3329, 0.6665, 0.5999], ["Si", 0.3348, 0.1695, 0.5988], ["Si", 0.5032, 0.5045, 0.5989], ["Si", 0.6661, 0.8349, 0.5985], ["Si", 0.5015, 0.0032, 0.5995], ["Si", 0.6705, 0.3362, 0.5985], ["Si", 0.8364, 0.672, 0.5994], ["Si", 0.8322, 0.1664, 0.5995], ["C", 0.1674, 0.6682, 0.5863], ["C", 0.3331, 0.001, 0.5864], ["C", 0.1692, 0.1709, 0.5854], ["C", 0.3352, 0.5023, 0.5853], ["C", 0.4982, 0.8346, 0.5857], ["C", 0.5025, 0.336, 0.5858], ["C", 0.6691, 0.6695, 0.5851], ["C", 0.8342, 0.0014, 0.5857], ["C", 0.6672, 0.1685, 0.585], ["C", 0.8369, 0.5035, 0.5859], ["C", 0.0015, 0.8366, 0.5855], ["C", 0.9999, 0.3344, 0.5858], ["Si", 0.1667, 0.6669, 0.5446], ["Si", 0.333, 0.9998, 0.5446], ["Si", 0.1671, 0.1674, 0.5441], ["Si", 0.3337, 0.5004, 0.5442], ["Si", 0.4992, 0.8334, 0.5444], ["Si", 0.5003, 0.3337, 0.5442], ["Si", 0.6673, 0.6673, 0.5441], ["Si", 0.8335, 0.0002, 0.5443], ["Si", 0.6667, 0.1668, 0.544], ["Si", 0.8342, 0.5006, 0.5443], ["Si", 0.0001, 0.8338, 0.5444], ["Si", 0.9997, 0.3334, 0.5443], ["C", 0.1667, 0.5, 0.5304], ["C", 0.3333, 0.8333, 0.5304], ["C", 0.1667, 1.0, 0.5304], ["C", 0.3333, 0.3333, 0.5304], ["C", 0.5, 0.6667, 0.5304], ["C", 0.5, 0.1667, 0.5304], ["C", 0.6667, 0.5, 0.5304], ["C", 0.8333, 0.8333, 0.5304], ["C", 0.6667, 1.0, 0.5304], ["C", 0.8333, 0.3333, 0.5304], ["C", 0.0, 0.6667, 0.5304], ["C", 0.0, 0.1667, 0.5304], ["Si", 0.1667, 0.5, 0.489], ["Si", 0.3333, 0.8333, 0.489], ["Si", 0.1667, 1.0, 0.489], ["Si", 0.3333, 0.3333, 0.489], ["Si", 0.5, 0.6667, 0.489], ["Si", 0.5, 0.1667, 0.489], ["Si", 0.6667, 0.5, 0.489], ["Si", 0.8333, 0.8333, 0.489], ["Si", 0.6667, 1.0, 0.489], ["Si", 0.8333, 0.3333, 0.489], ["Si", 0.0, 0.6667, 0.489], ["Si", 0.0, 0.1667, 0.489], ["C", 0.1667, 0.6667, 0.4753], ["C", 0.3333, 0.0, 0.4753], ["C", 0.1667, 0.1667, 0.4753], ["C", 0.3333, 0.5, 0.4753], ["C", 0.5, 0.8333, 0.4753], ["C", 0.5, 0.3333, 0.4753], ["C", 0.6667, 0.6667, 0.4753], ["C", 0.8333, 0.0, 0.4753], ["C", 0.6667, 0.1667, 0.4753], ["C", 0.8333, 0.5, 0.4753], ["C", 0.0, 0.8333, 0.4753], ["C", 0.0, 0.3333, 0.4753], ["Si", 0.1667, 0.6667, 0.434], ["Si", 0.3333, 0.0, 0.434], ["Si", 0.1667, 0.1667, 0.434], ["Si", 0.3333, 0.5, 0.434], ["Si", 0.5, 0.8333, 0.434], ["Si", 0.5, 0.3333, 0.434], ["Si", 0.6667, 0.6667, 0.434], ["Si", 0.8333, 0.0, 0.434], ["Si", 0.6667, 0.1667, 0.434], ["Si", 0.8333, 0.5, 0.434], ["Si", 0.0, 0.8333, 0.434], ["Si", 0.0, 0.3333, 0.434], ["C", 1.0, 0.5, 0.4203], ["C", 0.1667, 0.8333, 0.4203], ["C", 0.0, 0.0, 0.4203], ["C", 0.1667, 0.3333, 0.4203], ["C", 0.3333, 0.6667, 0.4203], ["C", 0.3333, 0.1667, 0.4203], ["C", 0.5, 0.5, 0.4203], ["C", 0.6667, 0.8333, 0.4203], ["C", 0.5, 1.0, 0.4203], ["C", 0.6667, 0.3333, 0.4203], ["C", 0.8333, 0.6667, 0.4203], ["C", 0.8333, 0.1667, 0.4203], ["Si", 1.0, 0.5, 0.3789], ["Si", 0.1667, 0.8333, 0.3789], ["Si", 0.0, 0.0, 0.3789], ["Si", 0.1667, 0.3333, 0.3789], ["Si", 0.3333, 0.6667, 0.3789], ["Si", 0.3333, 0.1667, 0.3789], ["Si", 0.5, 0.5, 0.3789], ["Si", 0.6667, 0.8333, 0.3789], ["Si", 0.5, 1.0, 0.3789], ["Si", 0.6667, 0.3333, 0.3789], ["Si", 0.8333, 0.6667, 0.3789], ["Si", 0.8333, 0.1667, 0.3789], ["C", 0.1667, 0.6667, 0.3652], ["C", 0.3333, 0.0, 0.3652], ["C", 0.1667, 0.1667, 0.3652], ["C", 0.3333, 0.5, 0.3652], ["C", 0.5, 0.8333, 0.3652], ["C", 0.5, 0.3333, 0.3652], ["C", 0.6667, 0.6667, 0.3652], ["C", 0.8333, 0.0, 0.3652], ["C", 0.6667, 0.1667, 0.3652], ["C", 0.8333, 0.5, 0.3652], ["C", 0.0, 0.8333, 0.3652], ["C", 0.0, 0.3333, 0.3652], ["H", 0.1667, 0.6667, 0.3418], ["H", 0.3333, 0.0, 0.3418], ["H", 0.1667, 0.1667, 0.3418], ["H", 0.3333, 0.5, 0.3418], ["H", 0.5, 0.8333, 0.3418], ["H", 0.5, 0.3333, 0.3418], ["H", 0.6667, 0.6667, 0.3418], ["H", 0.8333, 0.0, 0.3418], ["H", 0.6667, 0.1667, 0.3418], ["H", 0.8333, 0.5, 0.3418], ["H", 0.0, 0.8333, 0.3418], ["H", 0.0, 0.3333, 0.3418], ["Si", 0.9977, 0.4986, 0.0], ["Si", 0.1683, 0.8368, 0.9993], ["Si", 0.9995, 0.0011, 0.0003], ["Si", 0.1654, 0.3377, 0.999], ["Si", 0.3317, 0.6685, 0.0001], ["Si", 0.3306, 0.1666, 0.0001], ["Si", 0.5006, 0.5051, 0.9993], ["Si", 0.6658, 0.834, 0.0011], ["Si", 0.4986, 0.0036, 0.9993], ["Si", 0.6646, 0.3331, 1.0], ["Si", 0.8316, 0.6647, 0.9999], ["Si", 0.8341, 0.1695, 0.0], ["C", 0.1657, 0.6687, 0.0132], ["C", 0.333, 0.0019, 0.0141], ["C", 0.1654, 0.1689, 0.013], ["C", 0.3335, 0.503, 0.0133], ["C", 0.4988, 0.8357, 0.0131], ["C", 0.498, 0.3354, 0.0129], ["C", 0.6668, 0.6684, 0.0141], ["C", 0.8331, 0.0009, 0.0138], ["C", 0.6657, 0.1675, 0.0133], ["C", 0.8312, 0.4986, 0.0138], ["C", 0.0001, 0.8341, 0.0128], ["C", 0.9993, 0.3339, 0.0142], ["Si", 0.1666, 0.6671, 0.0548], ["Si", 0.3333, 0.0003, 0.0551], ["Si", 0.1664, 0.1672, 0.0548], ["Si", 0.3333, 0.5005, 0.0548], ["Si", 0.4995, 0.8338, 0.0549], ["Si", 0.4996, 0.3338, 0.0547], ["Si", 0.6666, 0.6668, 0.0551], ["Si", 0.8335, 0.0002, 0.0551], ["Si", 0.6665, 0.1669, 0.0548], ["Si", 0.8328, 0.4994, 0.055], ["Si", 0.0002, 0.8334, 0.0547], ["Si", 0.9999, 0.3334, 0.055], ["C", 0.1667, 0.5, 0.0687], ["C", 0.3333, 0.8333, 0.0687], ["C", 0.1667, 1.0, 0.0687], ["C", 0.3333, 0.3333, 0.0687], ["C", 0.5, 0.6667, 0.0687], ["C", 0.5, 0.1667, 0.0687], ["C", 0.6667, 0.5, 0.0687], ["C", 0.8333, 0.8333, 0.0687], ["C", 0.6667, 1.0, 0.0687], ["C", 0.8333, 0.3333, 0.0687], ["C", 0.0, 0.6667, 0.0687], ["C", 0.0, 0.1667, 0.0687], ["Si", 0.1667, 0.5, 0.1101], ["Si", 0.3333, 0.8333, 0.1101], ["Si", 0.1667, 1.0, 0.1101], ["Si", 0.3333, 0.3333, 0.1101], ["Si", 0.5, 0.6667, 0.1101], ["Si", 0.5, 0.1667, 0.1101], ["Si", 0.6667, 0.5, 0.1101], ["Si", 0.8333, 0.8333, 0.1101], ["Si", 0.6667, 1.0, 0.1101], ["Si", 0.8333, 0.3333, 0.1101], ["Si", 0.0, 0.6667, 0.1101], ["Si", 0.0, 0.1667, 0.1101], ["C", 0.1667, 0.6667, 0.1239], ["C", 0.3333, 0.0, 0.1239], ["C", 0.1667, 0.1667, 0.1239], ["C", 0.3333, 0.5, 0.1239], ["C", 0.5, 0.8333, 0.1239], ["C", 0.5, 0.3333, 0.1239], ["C", 0.6667, 0.6667, 0.1239], ["C", 0.8333, 0.0, 0.1239], ["C", 0.6667, 0.1667, 0.1239], ["C", 0.8333, 0.5, 0.1239], ["C", 0.0, 0.8333, 0.1239], ["C", 0.0, 0.3333, 0.1239], ["Si", 0.1667, 0.6667, 0.1652], ["Si", 0.3333, 0.0, 0.1652], ["Si", 0.1667, 0.1667, 0.1652], ["Si", 0.3333, 0.5, 0.1652], ["Si", 0.5, 0.8333, 0.1652], ["Si", 0.5, 0.3333, 0.1652], ["Si", 0.6667, 0.6667, 0.1652], ["Si", 0.8333, 0.0, 0.1652], ["Si", 0.6667, 0.1667, 0.1652], ["Si", 0.8333, 0.5, 0.1652], ["Si", 0.0, 0.8333, 0.1652], ["Si", 0.0, 0.3333, 0.1652], ["C", 1.0, 0.5, 0.1788], ["C", 0.1667, 0.8333, 0.1788], ["C", 0.0, 0.0, 0.1788], ["C", 0.1667, 0.3333, 0.1788], ["C", 0.3333, 0.6667, 0.1788], ["C", 0.3333, 0.1667, 0.1788], ["C", 0.5, 0.5, 0.1788], ["C", 0.6667, 0.8333, 0.1788], ["C", 0.5, 1.0, 0.1788], ["C", 0.6667, 0.3333, 0.1788], ["C", 0.8333, 0.6667, 0.1788], ["C", 0.8333, 0.1667, 0.1788], ["Si", 1.0, 0.5, 0.2202], ["Si", 0.1667, 0.8333, 0.2202], ["Si", 0.0, 0.0, 0.2202], ["Si", 0.1667, 0.3333, 0.2202], ["Si", 0.3333, 0.6667, 0.2202], ["Si", 0.3333, 0.1667, 0.2202], ["Si", 0.5, 0.5, 0.2202], ["Si", 0.6667, 0.8333, 0.2202], ["Si", 0.5, 1.0, 0.2202], ["Si", 0.6667, 0.3333, 0.2202], ["Si", 0.8333, 0.6667, 0.2202], ["Si", 0.8333, 0.1667, 0.2202], ["C", 0.1667, 0.6667, 0.234], ["C", 0.3333, 0.0, 0.234], ["C", 0.1667, 0.1667, 0.234], ["C", 0.3333, 0.5, 0.234], ["C", 0.5, 0.8333, 0.234], ["C", 0.5, 0.3333, 0.234], ["C", 0.6667, 0.6667, 0.234], ["C", 0.8333, 0.0, 0.234], ["C", 0.6667, 0.1667, 0.234], ["C", 0.8333, 0.5, 0.234], ["C", 0.0, 0.8333, 0.234], ["C", 0.0, 0.3333, 0.234], ["H", 0.1667, 0.6667, 0.2574], ["H", 0.3333, 0.0, 0.2574], ["H", 0.1667, 0.1667, 0.2574], ["H", 0.3333, 0.5, 0.2574], ["H", 0.5, 0.8333, 0.2574], ["H", 0.5, 0.3333, 0.2574], ["H", 0.6667, 0.6667, 0.2574], ["H", 0.8333, 0.0, 0.2574], ["H", 0.6667, 0.1667, 0.2574], ["H", 0.8333, 0.5, 0.2574], ["H", 0.0, 0.8333, 0.2574], ["H", 0.0, 0.3333, 0.2574], ["O", 0.8641, 0.7293, 0.8649], ["Zr", 0.4918, 0.1649, 0.6651], ["Zr", 0.8342, 0.7165, 0.768], ["Zr", 0.6993, 0.5754, 0.838], ["Ga", 0.5941, 0.4347, 0.719], ["O", 0.5122, 0.0181, 0.6355], ["O", 0.6903, 0.0464, 0.7294], ["O", 0.9998, 0.4919, 0.9649], ["O", 0.8416, 0.5024, 0.9087], ["O", 0.1765, 0.3609, 0.7981], ["O", 0.8051, 0.7556, 0.8099], ["Ga", 0.6768, 0.5336, 0.6587], ["O", 0.9674, 0.1376, 0.7344], ["O", 0.3724, 0.1123, 0.77], ["Zr", 0.5175, 0.077, 0.7359], ["Ga", 0.4941, 0.9832, 0.8899], ["Ga", 0.2323, 0.9138, 0.7694], ["O", 0.5869, 0.0476, 0.7772], ["O", 0.8343, 0.1609, 0.9644], ["Zr", 0.6603, 0.7999, 0.7135], ["O", 0.4984, 0.4733, 0.8064], ["O", 0.6678, 0.84, 0.9644], ["O", 0.0006, 0.8581, 0.6971], ["O", 0.0572, 0.5496, 0.7988], ["O", 0.6713, 0.1403, 0.8936], ["Ga", 0.8605, 0.1733, 0.7055], ["O", 0.6902, 0.1807, 0.6811], ["O", 0.3347, 0.6762, 0.9632], ["O", 0.5921, 0.2426, 0.8135], ["O", 0.957, 0.0726, 0.8], ["O", 0.3261, 0.6484, 0.6358], ["Zr", 0.3575, 0.3545, 0.8904], ["O", 0.5479, 0.3666, 0.682], ["Ga", 0.0122, 0.0329, 0.7058], ["O", 0.4855, 0.9492, 0.8493], ["O", 0.0183, 0.0182, 0.6348], ["O", 0.7441, 0.5006, 0.7898], ["O", 0.2974, 0.8798, 0.8047], ["O", 0.8877, 0.2864, 0.7762], ["O", 0.6519, 0.8344, 0.634], ["Ga", 0.3134, 0.8251, 0.9384], ["O", 0.1607, 0.6701, 0.9172], ["Zr", 0.0186, 0.7242, 0.6706], ["Ga", 0.5373, 0.8128, 0.8369], ["Ga", 0.4904, 0.0373, 0.8114], ["O", 0.1617, 0.6604, 0.6882], ["O", 0.0419, 0.822, 0.7639], ["O", 0.4692, 0.8287, 0.9136], ["O", 0.9943, 0.0013, 0.9633], ["Zr", 0.504, 0.675, 0.9339], ["O", 0.0078, 0.3307, 0.9045], ["O", 0.8338, 0.4962, 0.8465], ["Zr", 0.6996, 0.5039, 0.9338], ["Zr", 0.517, 0.3285, 0.7796], ["O", 0.201, 0.1613, 0.9051], ["O", 0.6323, 0.6565, 0.6816], ["O", 0.505, 0.3229, 0.9171], ["Ga", 0.4848, 0.6684, 0.6593], ["O", 0.9391, 0.0576, 0.8568], ["O", 0.168, 0.3392, 0.6352], ["O", 0.675, 0.3424, 0.6348], ["O", 0.7719, 0.8633, 0.7541], ["Ga", 0.4844, 0.1707, 0.9422], ["Zr", 0.9988, 0.6651, 0.8859], ["Ga", 0.1544, 0.4903, 0.6646], ["Zr", 0.124, 0.4733, 0.9344], ["O", 0.9773, 0.344, 0.6844], ["O", 0.1511, 0.8264, 0.6361], ["O", 0.9093, 0.276, 0.8396], ["O", 0.6494, 0.3247, 0.9637], ["O", 0.1669, 0.3535, 0.9639], ["O", 0.1859, 0.5064, 0.7397], ["O", 0.6685, 0.7863, 0.8576], ["Ga", 0.3368, 0.4644, 0.8222], ["O", 0.173, 0.184, 0.6906], ["O", 0.3642, 0.6527, 0.8254], ["O", 0.8249, 0.9957, 0.687], ["O", 0.5162, 0.5194, 0.6346], ["O", 0.3232, 0.154, 0.964], ["O", 0.3344, 0.5051, 0.9132], ["Ga", 0.168, 0.1781, 0.6521], ["O", 0.6167, 0.3016, 0.7423], ["O", 0.3345, 0.1737, 0.6355], ["O", 0.1807, 0.8523, 0.9632], ["O", 0.8274, 0.9889, 0.9089], ["Ga", 0.2068, 0.6936, 0.8213], ["O", 0.5381, 0.8456, 0.6823], ["Zr", 0.7918, 0.0562, 0.7712], ["O", 0.3581, 0.0047, 0.9153], ["Ga", 0.0524, 0.2212, 0.8277], ["O", 0.8361, 0.523, 0.6787], ["O", 0.8217, 0.647, 0.9649], ["O", 0.7119, 0.6187, 0.7323], ["Ga", 0.8276, 0.0047, 0.9482], ["O", 0.5127, 0.5273, 0.9636], ["Ga", 0.8348, 0.9243, 0.8274], ["Zr", 0.1497, 0.005, 0.9319], ["O", 0.6714, 0.6719, 0.9148], ["O", 0.4532, 0.6874, 0.7295], ["O", 0.0068, 0.4958, 0.6366], ["Ga", 0.6776, 0.9966, 0.6578], ["O", 0.1438, 0.7033, 0.8564], ["O", 0.488, 0.0082, 0.9631], ["O", 0.0052, 0.8397, 0.9095], ["O", 0.3268, 0.8639, 0.7415], ["Ga", 0.8358, 0.3563, 0.6613], ["Ga", 0.0843, 0.4242, 0.7731], ["Ga", 0.3352, 0.4789, 0.7236], ["O", 0.4263, 0.3946, 0.7414], ["Ga", 0.2833, 0.7011, 0.7203], ["O", 0.5286, 0.4684, 0.8643], ["Ga", 0.8092, 0.8247, 0.8903], ["Zr", 0.8625, 0.1751, 0.8813], ["O", 0.4014, 0.0674, 0.7], ["Zr", 0.8338, 0.3836, 0.8123], ["O", 0.3204, 0.5152, 0.6841], ["O", 0.8389, 0.6728, 0.6353], ["O", 0.2309, 0.3272, 0.8511], ["O", 0.8192, 0.163, 0.6351], ["O", 0.6781, 0.9321, 0.8104]]}, "structure_after_r2scan": {"lattice_angstrom": [[9.228, 5.328, 0.0], [-9.228, 5.328, 0.0], [0.0, 0.0, 45.74]], "sites_fractional": [["Si", 0.0024, 0.4992, 0.5996], ["Si", 0.1642, 0.8313, 0.6007], ["Si", 0.0019, 0.0011, 0.5995], ["Si", 0.1678, 0.3353, 0.5986], ["Si", 0.3328, 0.6639, 0.5999], ["Si", 0.3344, 0.1673, 0.5983], ["Si", 0.503, 0.502, 0.5988], ["Si", 0.6659, 0.8324, 0.5983], ["Si", 0.5012, 0.0005, 0.5991], ["Si", 0.6697, 0.3336, 0.5981], ["Si", 0.8361, 0.669, 0.5994], ["Si", 0.8319, 0.1644, 0.5991], ["C", 0.1675, 0.6662, 0.5864], ["C", 0.3326, 0.9988, 0.5864], ["C", 0.1687, 0.1688, 0.5853], ["C", 0.335, 0.5, 0.5853], ["C", 0.498, 0.8323, 0.5856], ["C", 0.502, 0.3339, 0.5856], ["C", 0.669, 0.6674, 0.5852], ["C", 0.8339, 0.9994, 0.5856], ["C", 0.667, 0.1665, 0.5848], ["C", 0.8364, 0.5012, 0.5858], ["C", 0.0011, 0.8342, 0.5857], ["C", 0.9998, 0.3324, 0.5857], ["Si", 0.1668, 0.6666, 0.5446], ["Si", 0.3329, 0.9993, 0.5445], ["Si", 0.167, 0.1671, 0.5441], ["Si", 0.3337, 0.5, 0.5441], ["Si", 0.499, 0.8329, 0.5443], ["Si", 0.5002, 0.3334, 0.5441], ["Si", 0.6674, 0.667, 0.5441], ["Si", 0.8334, 0.9998, 0.5443], ["Si", 0.6666, 0.1665, 0.5439], ["Si", 0.8342, 0.5003, 0.5443], ["Si", 1.0, 0.8333, 0.5444], ["Si", 0.9997, 0.3331, 0.5442], ["C", 0.1667, 0.5, 0.5304], ["C", 0.3333, 0.8333, 0.5304], ["C", 0.1667, 1.0, 0.5304], ["C", 0.3333, 0.3333, 0.5304], ["C", 0.5, 0.6667, 0.5304], ["C", 0.5, 0.1667, 0.5304], ["C", 0.6667, 0.5, 0.5304], ["C", 0.8333, 0.8333, 0.5304], ["C", 0.6667, 1.0, 0.5304], ["C", 0.8333, 0.3333, 0.5304], ["C", 0.0, 0.6667, 0.5304], ["C", 0.0, 0.1667, 0.5304], ["Si", 0.1667, 0.5, 0.489], ["Si", 0.3333, 0.8333, 0.489], ["Si", 0.1667, 1.0, 0.489], ["Si", 0.3333, 0.3333, 0.489], ["Si", 0.5, 0.6667, 0.489], ["Si", 0.5, 0.1667, 0.489], ["Si", 0.6667, 0.5, 0.489], ["Si", 0.8333, 0.8333, 0.489], ["Si", 0.6667, 1.0, 0.489], ["Si", 0.8333, 0.3333, 0.489], ["Si", 0.0, 0.6667, 0.489], ["Si", 0.0, 0.1667, 0.489], ["C", 0.1667, 0.6667, 0.4753], ["C", 0.3333, 0.0, 0.4753], ["C", 0.1667, 0.1667, 0.4753], ["C", 0.3333, 0.5, 0.4753], ["C", 0.5, 0.8333, 0.4753], ["C", 0.5, 0.3333, 0.4753], ["C", 0.6667, 0.6667, 0.4753], ["C", 0.8333, 0.0, 0.4753], ["C", 0.6667, 0.1667, 0.4753], ["C", 0.8333, 0.5, 0.4753], ["C", 0.0, 0.8333, 0.4753], ["C", 0.0, 0.3333, 0.4753], ["Si", 0.1667, 0.6667, 0.434], ["Si", 0.3333, 0.0, 0.434], ["Si", 0.1667, 0.1667, 0.434], ["Si", 0.3333, 0.5, 0.434], ["Si", 0.5, 0.8333, 0.434], ["Si", 0.5, 0.3333, 0.434], ["Si", 0.6667, 0.6667, 0.434], ["Si", 0.8333, 0.0, 0.434], ["Si", 0.6667, 0.1667, 0.434], ["Si", 0.8333, 0.5, 0.434], ["Si", 0.0, 0.8333, 0.434], ["Si", 0.0, 0.3333, 0.434], ["C", 1.0, 0.5, 0.4203], ["C", 0.1667, 0.8333, 0.4203], ["C", 0.0, 0.0, 0.4203], ["C", 0.1667, 0.3333, 0.4203], ["C", 0.3333, 0.6667, 0.4203], ["C", 0.3333, 0.1667, 0.4203], ["C", 0.5, 0.5, 0.4203], ["C", 0.6667, 0.8333, 0.4203], ["C", 0.5, 1.0, 0.4203], ["C", 0.6667, 0.3333, 0.4203], ["C", 0.8333, 0.6667, 0.4203], ["C", 0.8333, 0.1667, 0.4203], ["Si", 1.0, 0.5, 0.3789], ["Si", 0.1667, 0.8333, 0.3789], ["Si", 0.0, 0.0, 0.3789], ["Si", 0.1667, 0.3333, 0.3789], ["Si", 0.3333, 0.6667, 0.3789], ["Si", 0.3333, 0.1667, 0.3789], ["Si", 0.5, 0.5, 0.3789], ["Si", 0.6667, 0.8333, 0.3789], ["Si", 0.5, 1.0, 0.3789], ["Si", 0.6667, 0.3333, 0.3789], ["Si", 0.8333, 0.6667, 0.3789], ["Si", 0.8333, 0.1667, 0.3789], ["C", 0.1667, 0.6667, 0.3652], ["C", 0.3333, 0.0, 0.3652], ["C", 0.1667, 0.1667, 0.3652], ["C", 0.3333, 0.5, 0.3652], ["C", 0.5, 0.8333, 0.3652], ["C", 0.5, 0.3333, 0.3652], ["C", 0.6667, 0.6667, 0.3652], ["C", 0.8333, 0.0, 0.3652], ["C", 0.6667, 0.1667, 0.3652], ["C", 0.8333, 0.5, 0.3652], ["C", 0.0, 0.8333, 0.3652], ["C", 0.0, 0.3333, 0.3652], ["H", 0.1667, 0.6667, 0.3418], ["H", 0.3333, 0.0, 0.3418], ["H", 0.1667, 0.1667, 0.3418], ["H", 0.3333, 0.5, 0.3418], ["H", 0.5, 0.8333, 0.3418], ["H", 0.5, 0.3333, 0.3418], ["H", 0.6667, 0.6667, 0.3418], ["H", 0.8333, 0.0, 0.3418], ["H", 0.6667, 0.1667, 0.3418], ["H", 0.8333, 0.5, 0.3418], ["H", 0.0, 0.8333, 0.3418], ["H", 0.0, 0.3333, 0.3418], ["Si", 0.9975, 0.4969, 1.0], ["Si", 0.1677, 0.8343, 0.9997], ["Si", 0.999, 0.9989, 0.0006], ["Si", 0.1649, 0.3354, 0.9992], ["Si", 0.3312, 0.666, 0.0002], ["Si", 0.3298, 0.1644, 0.0002], ["Si", 0.5002, 0.5025, 0.9995], ["Si", 0.665, 0.8317, 0.0012], ["Si", 0.4981, 0.0015, 0.9996], ["Si", 0.664, 0.331, 0.0003], ["Si", 0.8313, 0.6629, 1.0], ["Si", 0.8333, 0.1674, 0.0], ["C", 0.1653, 0.6666, 0.0132], ["C", 0.3324, 1.0, 0.0143], ["C", 0.1648, 0.167, 0.013], ["C", 0.3331, 0.5007, 0.0134], ["C", 0.4983, 0.8337, 0.0132], ["C", 0.4974, 0.3333, 0.013], ["C", 0.6665, 0.6666, 0.0141], ["C", 0.8325, 0.999, 0.0138], ["C", 0.6656, 0.1659, 0.0134], ["C", 0.8311, 0.497, 0.0138], ["C", 0.9996, 0.8322, 0.0129], ["C", 0.9986, 0.3321, 0.0142], ["Si", 0.1665, 0.6667, 0.0548], ["Si", 0.3332, 0.9999, 0.0551], ["Si", 0.1663, 0.1669, 0.0548], ["Si", 0.3333, 0.5001, 0.0548], ["Si", 0.4994, 0.8334, 0.0549], ["Si", 0.4994, 0.3334, 0.0547], ["Si", 0.6666, 0.6665, 0.0551], ["Si", 0.8334, 0.9998, 0.0551], ["Si", 0.6665, 0.1667, 0.0549], ["Si", 0.8328, 0.499, 0.0549], ["Si", 0.0, 0.833, 0.0548], ["Si", 0.9996, 0.333, 0.055], ["C", 0.1667, 0.5, 0.0687], ["C", 0.3333, 0.8333, 0.0687], ["C", 0.1667, 1.0, 0.0687], ["C", 0.3333, 0.3333, 0.0687], ["C", 0.5, 0.6667, 0.0687], ["C", 0.5, 0.1667, 0.0687], ["C", 0.6667, 0.5, 0.0687], ["C", 0.8333, 0.8333, 0.0687], ["C", 0.6667, 1.0, 0.0687], ["C", 0.8333, 0.3333, 0.0687], ["C", 0.0, 0.6667, 0.0687], ["C", 0.0, 0.1667, 0.0687], ["Si", 0.1667, 0.5, 0.1101], ["Si", 0.3333, 0.8333, 0.1101], ["Si", 0.1667, 1.0, 0.1101], ["Si", 0.3333, 0.3333, 0.1101], ["Si", 0.5, 0.6667, 0.1101], ["Si", 0.5, 0.1667, 0.1101], ["Si", 0.6667, 0.5, 0.1101], ["Si", 0.8333, 0.8333, 0.1101], ["Si", 0.6667, 1.0, 0.1101], ["Si", 0.8333, 0.3333, 0.1101], ["Si", 0.0, 0.6667, 0.1101], ["Si", 0.0, 0.1667, 0.1101], ["C", 0.1667, 0.6667, 0.1239], ["C", 0.3333, 0.0, 0.1239], ["C", 0.1667, 0.1667, 0.1239], ["C", 0.3333, 0.5, 0.1239], ["C", 0.5, 0.8333, 0.1239], ["C", 0.5, 0.3333, 0.1239], ["C", 0.6667, 0.6667, 0.1239], ["C", 0.8333, 0.0, 0.1239], ["C", 0.6667, 0.1667, 0.1239], ["C", 0.8333, 0.5, 0.1239], ["C", 0.0, 0.8333, 0.1239], ["C", 0.0, 0.3333, 0.1239], ["Si", 0.1667, 0.6667, 0.1652], ["Si", 0.3333, 0.0, 0.1652], ["Si", 0.1667, 0.1667, 0.1652], ["Si", 0.3333, 0.5, 0.1652], ["Si", 0.5, 0.8333, 0.1652], ["Si", 0.5, 0.3333, 0.1652], ["Si", 0.6667, 0.6667, 0.1652], ["Si", 0.8333, 0.0, 0.1652], ["Si", 0.6667, 0.1667, 0.1652], ["Si", 0.8333, 0.5, 0.1652], ["Si", 0.0, 0.8333, 0.1652], ["Si", 0.0, 0.3333, 0.1652], ["C", 1.0, 0.5, 0.1788], ["C", 0.1667, 0.8333, 0.1788], ["C", 0.0, 0.0, 0.1788], ["C", 0.1667, 0.3333, 0.1788], ["C", 0.3333, 0.6667, 0.1788], ["C", 0.3333, 0.1667, 0.1788], ["C", 0.5, 0.5, 0.1788], ["C", 0.6667, 0.8333, 0.1788], ["C", 0.5, 1.0, 0.1788], ["C", 0.6667, 0.3333, 0.1788], ["C", 0.8333, 0.6667, 0.1788], ["C", 0.8333, 0.1667, 0.1788], ["Si", 1.0, 0.5, 0.2202], ["Si", 0.1667, 0.8333, 0.2202], ["Si", 0.0, 0.0, 0.2202], ["Si", 0.1667, 0.3333, 0.2202], ["Si", 0.3333, 0.6667, 0.2202], ["Si", 0.3333, 0.1667, 0.2202], ["Si", 0.5, 0.5, 0.2202], ["Si", 0.6667, 0.8333, 0.2202], ["Si", 0.5, 1.0, 0.2202], ["Si", 0.6667, 0.3333, 0.2202], ["Si", 0.8333, 0.6667, 0.2202], ["Si", 0.8333, 0.1667, 0.2202], ["C", 0.1667, 0.6667, 0.234], ["C", 0.3333, 0.0, 0.234], ["C", 0.1667, 0.1667, 0.234], ["C", 0.3333, 0.5, 0.234], ["C", 0.5, 0.8333, 0.234], ["C", 0.5, 0.3333, 0.234], ["C", 0.6667, 0.6667, 0.234], ["C", 0.8333, 0.0, 0.234], ["C", 0.6667, 0.1667, 0.234], ["C", 0.8333, 0.5, 0.234], ["C", 0.0, 0.8333, 0.234], ["C", 0.0, 0.3333, 0.234], ["H", 0.1667, 0.6667, 0.2574], ["H", 0.3333, 0.0, 0.2574], ["H", 0.1667, 0.1667, 0.2574], ["H", 0.3333, 0.5, 0.2574], ["H", 0.5, 0.8333, 0.2574], ["H", 0.5, 0.3333, 0.2574], ["H", 0.6667, 0.6667, 0.2574], ["H", 0.8333, 0.0, 0.2574], ["H", 0.6667, 0.1667, 0.2574], ["H", 0.8333, 0.5, 0.2574], ["H", 0.0, 0.8333, 0.2574], ["H", 0.0, 0.3333, 0.2574], ["O", 0.8586, 0.7115, 0.8643], ["Zr", 0.4885, 0.1592, 0.6639], ["Zr", 0.8355, 0.7028, 0.7689], ["Zr", 0.6935, 0.5567, 0.8375], ["Ga", 0.6051, 0.4225, 0.7193], ["O", 0.5119, 0.0126, 0.6352], ["O", 0.6939, 0.0293, 0.7261], ["O", 0.0004, 0.49, 0.9648], ["O", 0.8426, 0.496, 0.9093], ["O", 0.1744, 0.3357, 0.7993], ["O", 0.7743, 0.7355, 0.8094], ["Ga", 0.677, 0.5237, 0.6584], ["O", 0.9675, 0.1251, 0.7333], ["O", 0.3732, 0.0904, 0.7681], ["Zr", 0.5189, 0.0579, 0.7328], ["Ga", 0.4911, 0.9765, 0.8912], ["Ga", 0.2401, 0.891, 0.7697], ["O", 0.5949, 0.0283, 0.7726], ["O", 0.8326, 0.1572, 0.9644], ["Zr", 0.6656, 0.7919, 0.7128], ["O", 0.4882, 0.4309, 0.8064], ["O", 0.6669, 0.8355, 0.9646], ["O", 0.0011, 0.8443, 0.6973], ["O", 0.0622, 0.5302, 0.799], ["O", 0.6713, 0.1307, 0.8931], ["Ga", 0.8632, 0.1623, 0.7034], ["O", 0.6881, 0.1703, 0.6807], ["O", 0.3334, 0.6708, 0.9633], ["O", 0.6048, 0.2123, 0.8113], ["O", 0.9363, 0.0484, 0.8009], ["O", 0.3271, 0.6436, 0.6359], ["Zr", 0.3531, 0.3449, 0.8916], ["O", 0.5487, 0.3583, 0.6822], ["Ga", 0.0133, 0.0199, 0.704], ["O", 0.4628, 0.9209, 0.8527], ["O", 0.0177, 0.0154, 0.6346], ["O", 0.7469, 0.4866, 0.7907], ["O", 0.3197, 0.8525, 0.8026], ["O", 0.8927, 0.2729, 0.7754], ["O", 0.6516, 0.8297, 0.6339], ["Ga", 0.3131, 0.8191, 0.9392], ["O", 0.1617, 0.6664, 0.9168], ["Zr", 0.0194, 0.7117, 0.6701], ["Ga", 0.5173, 0.7845, 0.8435], ["Ga", 0.5202, 0.0042, 0.8104], ["O", 0.1606, 0.6453, 0.6878], ["O", 0.0459, 0.801, 0.7687], ["O", 0.4699, 0.8237, 0.915], ["O", 0.9931, 0.9965, 0.9635], ["Zr", 0.5062, 0.6698, 0.9341], ["O", 0.0083, 0.3243, 0.9048], ["O", 0.8204, 0.4715, 0.8469], ["Zr", 0.7018, 0.5, 0.9344], ["Zr", 0.5187, 0.2977, 0.7793], ["O", 0.1968, 0.1537, 0.9068], ["O", 0.6364, 0.6491, 0.6814], ["O", 0.5054, 0.3176, 0.9168], ["Ga", 0.4871, 0.6607, 0.6589], ["O", 0.9293, 0.0362, 0.8572], ["O", 0.168, 0.3356, 0.6352], ["O", 0.6732, 0.3369, 0.6346], ["O", 0.7776, 0.8515, 0.7534], ["Ga", 0.4819, 0.1662, 0.9428], ["Zr", 0.9979, 0.6548, 0.8854], ["Ga", 0.1572, 0.4832, 0.6638], ["Zr", 0.1235, 0.4679, 0.9347], ["O", 0.9786, 0.3338, 0.6833], ["O", 0.151, 0.8213, 0.6362], ["O", 0.9111, 0.2612, 0.84], ["O", 0.6481, 0.3215, 0.9639], ["O", 0.1654, 0.3488, 0.964], ["O", 0.1944, 0.4904, 0.7402], ["O", 0.6684, 0.7795, 0.8601], ["Ga", 0.3366, 0.4337, 0.8244], ["O", 0.1751, 0.1744, 0.6902], ["O", 0.3575, 0.6202, 0.8294], ["O", 0.8306, 0.9859, 0.6852], ["O", 0.5157, 0.5137, 0.6346], ["O", 0.3212, 0.1504, 0.9641], ["O", 0.3344, 0.4999, 0.9134], ["Ga", 0.168, 0.1743, 0.6516], ["O", 0.6212, 0.2821, 0.7413], ["O", 0.3342, 0.1709, 0.6351], ["O", 0.179, 0.8468, 0.9634], ["O", 0.8291, 0.9817, 0.9096], ["Ga", 0.2111, 0.6732, 0.8213], ["O", 0.5387, 0.8367, 0.6822], ["Zr", 0.8, 0.0486, 0.7678], ["O", 0.3552, 0.9991, 0.9159], ["Ga", 0.0462, 0.1969, 0.8286], ["O", 0.8363, 0.5115, 0.6785], ["O", 0.8229, 0.6457, 0.9649], ["O", 0.7241, 0.6057, 0.7325], ["Ga", 0.8264, 0.0006, 0.9486], ["O", 0.5124, 0.5223, 0.9637], ["Ga", 0.8087, 0.9057, 0.8283], ["Zr", 0.1458, 0.9952, 0.9328], ["O", 0.6724, 0.6651, 0.9148], ["O", 0.4608, 0.6754, 0.7291], ["O", 0.0059, 0.4916, 0.6363], ["Ga", 0.6733, 0.9898, 0.6571], ["O", 0.1332, 0.6862, 0.8545], ["O", 0.4872, 0.0052, 0.9635], ["O", 0.0024, 0.8337, 0.9085], ["O", 0.327, 0.8466, 0.7391], ["Ga", 0.8359, 0.3455, 0.6603], ["Ga", 0.091, 0.4061, 0.7734], ["Ga", 0.3447, 0.4661, 0.7235], ["O", 0.4361, 0.3821, 0.7411], ["Ga", 0.2874, 0.682, 0.7191], ["O", 0.5137, 0.4639, 0.8626], ["Ga", 0.8178, 0.8189, 0.8905], ["Zr", 0.8624, 0.164, 0.8821], ["O", 0.3994, 0.0555, 0.6982], ["Zr", 0.8384, 0.3696, 0.8124], ["O", 0.3226, 0.5085, 0.6844], ["O", 0.8388, 0.6654, 0.6354], ["O", 0.2223, 0.2965, 0.8525], ["O", 0.8183, 0.1608, 0.6348], ["O", 0.6445, 0.9179, 0.8149]]}, "definitions": "The barrier for holes is the channel's valence edge less the insulator's, and that for electrons is the insulator's conduction edge less the channel's. By our own rule, the glass's valence edge passes over one filled level for every 20 anions, which in oxides usually puts it 0.2 to 0.7 eV under the highest, and with nitrogen can put it further. Its conduction edge passes over up to as many empty levels that are spread over fewer than ten atoms.", "run_times": ["r²SCAN and HSE06 on the channel's crystal (8 atoms): 8 s on 16 vCPUs (Intel Xeon).", "melt, quench and vibrations of the glass with PET-MAD, 6 runs (108 atoms): 845 to 2,530 s each on 4 vCPUs (AMD EPYC, Intel Xeon).", "r²SCAN relaxation of the glass in the DFT code, 6 runs (108 atoms): 100 to 278 s each on 16 vCPUs (AMD EPYC, Intel Xeon).", "levels of the glass in the DFT code, once with HSE06 and twice with dielectric-dependent PBE0, 6 runs (108 atoms): 224 to 487 s each on 16 vCPUs (AMD EPYC, Intel Xeon).", "melt and quench of the insulator on the channel with PET-MAD, 10 runs (288 atoms): 808 to 1,857 s each on 16 vCPUs (AMD EPYC, Intel Xeon).", "r²SCAN relaxation of the stack in the DFT code, 10 runs (384 atoms): 183 to 539 s each on 16 vCPUs (AMD EPYC, Intel Xeon)."]}